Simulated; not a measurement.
{"formula": "Cs2GaH5", "space_group": "I4mm", "property": "effective masses", "method": {"name": "r²SCAN without spin–orbit coupling or phonons, as the bare bands' conductivity masses, averaged over each edge's carriers at 300 K", "program": "The DFT code and BoltzTraP2 26.3.1", "known_error": "In our tests against HSE06 with spin–orbit coupling, r²SCAN's mean masses were 8% off for the electrons of 12 semiconductors and 13% off for the holes of nine, which were mostly too light."}, "notes": ["A carrier's mass is the harmonic mean over directions.", "The distance to the next band is the least at one k-point, among the states within 0.1 eV of the edge.", "Coordinates of k are in the reciprocal axes of the conventional cell.", "The remaining notes are on the crystal's structure and ground state.", "The gap in r²SCAN is typically 20 to 30% too narrow, by our tests."], "values": {"electron_mass_mₑ": 0.93, "electron_masses_by_direction_mₑ": {"in the ab plane": 1.0, "along c": 0.78}, "electron_density_of_states_mass_mₑ": 1.1, "effective_density_of_conduction_states_at_300_K_per_cm3": 2.7e+19, "conduction_bottom_at": "zone-boundary point k = (0, 0, 1)", "distance_to_the_next_conduction_band_eV": 1.03, "hole_mass_mₑ": 1.7, "hole_masses_by_direction_mₑ": {"in the ab plane": 1.8, "along c": 1.5}, "hole_density_of_states_mass_mₑ": 1.5, "effective_density_of_valence_states_at_300_K_per_cm3": 4.8e+19, "valence_top_at": "zone-boundary point k = (0, 0, 1)", "distance_to_the_next_valence_band_eV": 2.63}, "structure": {"cell": {"a": 6.433, "c": 8.155}, "sites": [["Cs", "4b", 0, 0.5, 0], ["Ga", "2a", 0, 0, 0.2176], ["H", "2a", 0, 0, 0.0203], ["H", "8c", 0.185, 0.185, 0.263]], "relaxed_in": "r²SCAN", "starting_structure": "a calculated one from the Alexandria database"}, "ground_state": {"method": "r²SCAN", "program": "dft", "energy_above_hull_meV_per_atom": 51, "magnetic_order": "none"}, "run_times": {"this_property": ["r²SCAN single point with band energies, 3 runs (8 atoms, 75 k-points): from 8 s (bands at 40 k-points) to 13 s (bands at 112 k-points) on 4 vCPUs (Intel Xeon), summing to 34 s.", "r²SCAN single point with band energies, 2 runs (8 atoms, 75 k-points, bands at 320 k-points): 10 to 14 s each on 16 vCPUs (Intel Xeon).", "BoltzTraP2, band interpolation and Boltzmann transport (8 atoms, 2 bands, 225 irreducible k-points): 5 s on 4 vCPUs (AMD EPYC).", "Together these used 9.0 vCPU-minutes."]}}